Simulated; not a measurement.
{"formula": "Te3Se", "space_group": "C2/m", "property": "band gap", "method": {"name": "HSE06, without phonons or spin–orbit coupling", "program": "dft", "known_error": "In our tests HSE06 closed several narrow gaps, of up to 0.3 eV, and an optical one of 0.75 eV. A zero can also be false where the real crystal has a lower symmetry."}, "notes": ["The calculation keeps the crystal's symmetry, so it could miss a gap that needs orbitals or charges to order, or atoms to pair."], "values": {"band_gap_eV": 0.0, "band_gap_with_spin_orbit_eV": null}, "structure": {"cell": {"a": 7.607, "b": 4.292, "c": 7.832, "beta": 112.33}, "sites": [["Te", "2a", 0, 0, 0], ["Te", "4i", 0.2193, 0, 0.7406], ["Se", "2d", 0, 0.5, 0.5]], "relaxed_in": "r²SCAN+rVV10", "starting_structure": "a calculated one from the Alexandria database"}, "ground_state": {"method": "r²SCAN+rVV10", "program": "dft", "energy_above_hull_meV_per_atom": 98, "band_gap_eV": 0.0, "band_gap_with_spin_orbit_eV": 0.0, "magnetic_order": "none"}, "notes_on_the_results": {"notes": ["HSE06 with spin–orbit coupling wasn't run, since so plain a metal would have no gap with it either."]}, "run_times": {"this_property": ["HSE06 single point with band energies (4 atoms, 147 k-points, bands at 11 k-points): 97 s on 16 vCPUs (AMD EPYC)."]}}